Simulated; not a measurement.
{"fragment": "O", "formula": "O", "covered_by": "F*, 10 in the cell, or 9.9 a nm²", "face": "Rh(111)", "about": "Part of a network of reactions for the thermal atomic layer deposition of Rh on itself. The slab was cut from the crystal at rev-vdW-DF2's lattice (a = 3.811 Å), and is 6.6 Å thick, with its lowest 50% of atoms held. In rev-vdW-DF2's tests of this slab with Cl, CO and an adatom, a finer k-mesh than the energies' moved an energy of adsorption by up to 0.01 eV (0.6%), a wider cell (where the site was the same) by 0.04 eV (2.1%), and more held layers by 0.06 eV (3.0%), where the percentages are of those energies' mean size. The clean slab has no moment in rev-vdW-DF2, but r²SCAN+rVV10 has a magnetic state that is 3 meV an atom lower, which isn't used.", "method": "Plane-wave PAW DFT in our DFT code. rev-vdW-DF2 made the structures and vibrations, from starts that learned potentials proposed, and r²SCAN+rVV10, optB88-vdW and RPBE are single points on those structures. optB88-vdW is close kin to rev-vdW-DF2, so their agreement shows little. RPBE has no dispersion, so it binds large fragments too weakly, to the slab and to each other. A star marks what is adsorbed. Energies are electronic, with no zero-point energy unless they say so. PET-MAD ran with D3 dispersion. The slab is Rh64, with its lowest 32 atoms held, in a cell of 1.01 nm² by 22.5 Å, with a dipole correction. Its k-mesh is 2×2 shifted for structures and 3×3 shifted for energies, which are extrapolated from a Gaussian smearing of 0.2 eV. Each energy had a search for lower electronic states. rev-vdW-DF2's also tested for a magnet, and the other methods have spin only where it found one. In a bond or a structure the slab's atoms are marked (s) and the layer's (l), and z is from the slab's highest atom under the layer alone. Atoms count as bonded within 1.22 times the sum of their covalent radii plus 0.1 Å, and hollows of different stacking aren't told apart. Wavenumbers are with the slab held still, so by the reduced mass the stretch of a bond to one of its atoms is too low, by up to about half where that atom is much the lighter. The layer is held still too, so the stretch of a heavy atom's bond to one of its light atoms can be several times too low. The layer's copies are spectators, and whatever the equation names is added to them. Every structure has that same count, which stay whole on the slab but are arranged anew, and its energy is taken against the layer alone, as its own search arranged it, which needn't be the lowest way. What is added can squeeze the spectators into the rest of a small cell, which can cost more than on a wide face at this coverage. Only a metal atom that is added, bare or in a complex, may bond to spectators, and not if one of its ligands is their like. Any other bond to one counts as another species, and so as another step. Whether such a layer would form, or last at a process's temperature, isn't tested here.", "the_layer_alone_in_rev-vdW-DF2": {"copies_by_their_bonds": {"F to 2 Rh": 4, "F to 1 Rh": 3, "F to 3 Rh": 3}}, "known_errors": ["Against 9 binding energies of H, O and small molecules on Ru, Rh and Ir, derived from measurements, the mean absolute error was 0.33 eV (29% of the mean size) in rev-vdW-DF2, 0.49 (43%) in r²SCAN+rVV10, 0.33 (29%) in optB88-vdW and 0.29 (25%) in RPBE. In rev-vdW-DF2, all of them were too strong. RPBE's error is mostly that of NH₃ and two alkanes, which it binds too weakly or not at all. In rev-vdW-DF2, 7 differences between them of over 0.2 eV (0.61 on average) were 25% off, and 100% had the right sign. So rev-vdW-DF2 missed our pass mark (0.2 eV and 25%, with differences under 50% off and 85% right in sign). Trends between faces are barely tested. No measured case had a halogen, a precursor or a large ligand, or was on Mo or a compound.", "That check is of clean faces. Among spectators only two values were checked, water's binding among O on Ru and CO's barrier to burning among O on Rh (with 0.44 of a layer, against the measured 0.5), and the mean absolute error was 0.18 eV (20% of the mean size) in rev-vdW-DF2, 0.33 (37%) in r²SCAN+rVV10, 0.18 (21%) in optB88-vdW and 0.27 (30%) in RPBE. These are too few for a pass.", "A lower arrangement may exist. A fragment that is no step's reactant has seldom had such a start.", "Of 161 random states and tops on covered faces, a search twice as long from another seed found one lower by over 0.1 eV for 29 (18%), by 1.12 eV at most, and only a higher one for 25. It found one for 1 of the 2 that had none.", "In 14 random cases with no spin in the narrower cells, VASP's r²SCAN+rVV10 gave the saddles' heights over their two ends within 0.008 eV of this program's on average (1.0% of their mean size), and 0.04 eV at worst."], "search": "The learned potential PET-MAD relaxed 72 starts, and then 32 changes to the lowest. Some were set aside, as it bonded to a spectator (6 starts). Another learned potential relaxed the lowest again. DFT relaxed 5 of the proposed structures.", "reaction": "H2O(g) → O* + H2(g)", "its_energy_eV": {"covered": {"rev-vdW-DF2": 0.8, "r²SCAN+rVV10": 0.71, "optB88-vdW": 0.75, "RPBE": 1.29, "range": "0.58 eV, 65% of their mean size (0.09 eV without RPBE)", "signs": "agree"}, "clean": {"rev-vdW-DF2": 0.21, "r²SCAN+rVV10": 0.17, "optB88-vdW": 0.16, "RPBE": 0.61}}, "rise_from_the_clean_face_eV": {"rev-vdW-DF2": 0.58, "r²SCAN+rVV10": 0.54, "optB88-vdW": 0.59, "RPBE": 0.68, "range": "0.14 eV, 23% of their mean size (0.05 eV without RPBE)", "signs": "agree"}, "in_rev-vdW-DF2": {"bonded": "O to 3 Rh", "bonded_on_the_clean_face": "O to 3 Rh", "bonds_to_the_slab_Å": {"O1–Rh(s)": [1.94, 1.96, 1.96]}, "bader_charge_e": -0.65, "work_function_eV": {"the_layer_alone": 7.8, "with_it": 7.83}, "wavenumbers_cm-1": "417 444 513", "to_the_nearest_spectators_Å": ["O1–F(l) 2.90", "O1–F(l) 2.93", "O1–F(l) 2.95"], "structure_Å": "O1 0.00 0.00 1.18; Rh(s) 0.00 -1.62 0.08; Rh(s) -1.41 0.81 0.09; Rh(s) 1.40 0.79 0.08; F(l) -0.63 -2.79 1.69; F(l) -2.76 0.82 1.69; F(l) 2.29 1.79 1.68"}, "run_times": ["a search for a fragment's layers with the learned potential PET-MAD (88 atoms): 1,709 s on 16 vCPUs (AMD EPYC).", "anneals by molecular dynamics, and relaxations with a learned potential, and not DFT (74 atoms): 104 s on one shared H100.", "relaxations with a learned potential, and not DFT, 2 runs (74 to 75 atoms): 1 to 2 s each on one shared H100.", "rev-vdW-DF2 relaxation of a slab in our DFT code, 9 runs (74 to 75 atoms): 43 to 228 s each on 16 vCPUs (AMD EPYC, Intel Xeon).", "rev-vdW-DF2 single point on a slab in our DFT code, with a search for lower electronic states, 3 runs (74 to 75 atoms): 16 to 370 s each on 16 vCPUs (AMD EPYC, Intel Xeon).", "a search for a fragment's poses with the learned potential PET-MAD (65 atoms): 32 s on 16 vCPUs (AMD EPYC).", "a search for a fragment's poses among spectators with the learned potential PET-MAD (75 atoms): 227 s on 16 vCPUs (AMD EPYC).", "r²SCAN+rVV10 single point on a slab in our DFT code, with a search for lower electronic states, 2 runs (74 to 75 atoms): 117 to 231 s each on 16 vCPUs (AMD EPYC, Intel Xeon).", "optB88-vdW single point on a slab in our DFT code, with a search for lower electronic states, 2 runs (74 to 75 atoms): 38 to 78 s each on 16 vCPUs (AMD EPYC, Intel Xeon).", "RPBE single point on a slab in our DFT code, with a search for lower electronic states, 2 runs (74 to 75 atoms): 30 to 32 s each on 16 vCPUs (AMD EPYC).", "rev-vdW-DF2 force constants of an adsorbate by finite differences in our DFT code (75 atoms): 116 s on 16 vCPUs (Intel Xeon)."]}